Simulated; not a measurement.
{"formula": "Ti5VPt2", "space_group": "P-4m2", "property": "magnetic ground state among collinear orders", "method": {"name": "r²SCAN", "program": "dft", "known_error": "On metals of V to Ni other than oxides and halides in our tests, it told rightly whether a magnet has a net moment or is an antiferromagnet in 82 of 96, made strong magnets' net moments 14% too large on average, and gave moments to 13 of 22 that have no magnetic order. Its competing phases and elements may have used any of our builds. Put on one zero, their energies agreed within 0.13 meV per atom in nine of ten, but about one magnetic run in fifty ended in another state."}, "notes": ["The moments are spins alone, and a site's is that within a sphere whose radius is about 0.4 of its atom's shortest bond.", "A label such as Ti2 counts that element's sites, in the structure's order.", "The values with spin–orbit coupling rest on a further run, with no atom moved and the spins started along c. All the others leave it out.", "Plain r²SCAN's moments in the antiferromagnetic metals that we tested were about right where the measured ones are large, but 1 to 2 μB too high where those are about 2 μB or less. Plain r²SCAN also gives moments, small or large, to many metals that have no magnetic order."], "caution": "Some of these results are doubtful; see the notes after them.", "values": {"magnetic_order": "antiferromagnetic", "kind_of_order_is_decided_in_this_method": true, "net_moment_μB_per_formula_unit": 0.0, "site_moments_μB": {"Ti2": [0.22, -0.22], "V": [1.24, -1.24]}, "with_spin_orbit": {"sizes_of_spin_moments_μB": {"Ti": {"from": 0.0, "to": 0.21}, "V": 1.22}}, "without_it_on_the_same_k_points": {"sizes_of_spin_moments_μB": {"Ti": {"from": 0.0, "to": 0.22}, "V": 1.23}}, "list_of_orders": [{"order": "the ground state's order (spins opposed in all of the Ti2–Ti2 pairs at 2.48 Å, none at 2.52 Å, all at 3.04 Å, half of the Ti2–V pairs at 3.05 Å and none of the Ti2–Ti2 pairs at 3.06 Å)", "energy_meV_per_magnetic_atom": -27}, {"order": "spins opposed in all of the Ti2–Ti2 pairs at 2.48 Å, none at 2.52 Å, none at 3.04 Å, half of the Ti2–V pairs at 3.05 Å and all of the Ti2–Ti2 pairs at 3.06 Å", "energy_meV_per_magnetic_atom": -27}, {"order": "spins opposed in none of the Ti2–Ti2 pairs at 2.48 Å, none at 2.52 Å, all at 3.04 Å and all at 3.06 Å (0.4 μB on Ti and no moment on V)", "energy_meV_per_magnetic_atom": -11.4}, {"order": "no moments", "energy_meV_per_magnetic_atom": 0}]}, "structure": {"cell": {"a": 4.985, "c": 5.003}, "sites": [["Ti", "1a", 0, 0, 0], ["Ti", "4k", 0.2492, 0.5, 0.2537], ["V", "1d", 0, 0, 0.5], ["Pt", "2g", 0, 0.5, 0.753]], "relaxed_in": "r²SCAN", "starting_structure": "a calculated one from the Open Quantum Materials Database"}, "ground_state": {"method": "r²SCAN", "program": "dft", "energy_above_hull_meV_per_atom": 2}, "notes_on_the_results": {"notes": ["By their coarse meshes of k-points, the list's energies can be several meV off.", "Spins are opposed in all of the V–V pairs at 4.98 Å and in all at 5.00 Å. The spins form alternating (111) layers, 2.9 Å apart.", "This is the lowest state found from 12 collinear starts. The list's distances and energies, per V, are from rougher runs with fewer k-points, on the structure relaxed from parallel spins. With the two compared states relaxed and with the full k-points, this state lies 49 meV per V below the state without moments. The list leaves out further states, from +2.5 up.", "In its magnetic order, a distortion shifts atoms by up to 0.01 Å, which is averaged out in the structure that is given."]}}